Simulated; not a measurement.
{"fragment": "F", "formula": "F", "covered_by": "CO*, 8 in the cell, or 7.3 a nm²", "face": "Ir(211)", "about": "Part of a network of reactions for the thermal atomic layer deposition of Ir on itself. The slab was cut from the crystal at rev-vdW-DF2's lattice (a = 3.859 Å), and is 8.5 Å thick, with its lowest 50% of atoms held. It has (111) terraces three atoms wide, between (100) steps. In rev-vdW-DF2's tests of this slab with Cl, CO and an adatom, a finer k-mesh than the energies' moved an energy of adsorption by up to 0.008 eV (0.4%), a wider cell (where the site was the same) by 0.009 eV (0.5%), and more held layers by 0.02 eV (1.2%), where the percentages are of those energies' mean size.", "method": "Plane-wave PAW DFT in our DFT code. rev-vdW-DF2 made the structures and vibrations, from starts that learned potentials proposed, and r²SCAN+rVV10, optB88-vdW and RPBE are single points on those structures. optB88-vdW is close kin to rev-vdW-DF2, so their agreement shows little. RPBE has no dispersion, so it binds large fragments too weakly, to the slab and to each other. A star marks what is adsorbed. Energies are electronic, with no zero-point energy unless they say so. PET-MAD ran with D3 dispersion. The slab is Ir72, with its lowest 36 atoms held, in a cell of 1.09 nm² by 25 Å, with a dipole correction. Its k-mesh is 2×2 shifted for structures and 3×3 shifted for energies, which are extrapolated from a Gaussian smearing of 0.2 eV. Each energy had a search for lower electronic states. rev-vdW-DF2's also tested for a magnet, and the other methods have spin only where it found one. In a bond or a structure the slab's atoms are marked (s) and the layer's (l), and z is from the slab's highest atom under the layer alone. Atoms count as bonded within 1.22 times the sum of their covalent radii plus 0.1 Å, and hollows of different stacking aren't told apart. Wavenumbers are with the slab held still, so by the reduced mass the stretch of a bond to one of its atoms is too low, by up to about half where that atom is much the lighter. The layer is held still too, so the stretch of a heavy atom's bond to one of its light atoms can be several times too low. The layer's copies are spectators, and whatever the equation names is added to them. Every structure has that same count, which stay whole on the slab but are arranged anew, and its energy is taken against the layer alone, as its own search arranged it, which needn't be the lowest way. What is added can squeeze the spectators into the rest of a small cell, which can cost more than on a wide face at this coverage. Only a metal atom that is added, bare or in a complex, may bond to spectators, and not if one of its ligands is their like. Any other bond to one counts as another species, and so as another step. Whether such a layer would form, or last at a process's temperature, isn't tested here.", "the_layer_alone_in_rev-vdW-DF2": {"copies_by_their_bonds": {"C to 1 Ir": 8}}, "known_errors": ["Against 9 binding energies of H, O and small molecules on Ru, Rh and Ir, derived from measurements, the mean absolute error was 0.33 eV (29% of the mean size) in rev-vdW-DF2, 0.49 (43%) in r²SCAN+rVV10, 0.33 (29%) in optB88-vdW and 0.29 (25%) in RPBE. In rev-vdW-DF2, all of them were too strong. RPBE's error is mostly that of NH₃ and two alkanes, which it binds too weakly or not at all. In rev-vdW-DF2, 7 differences between them of over 0.2 eV (0.61 on average) were 25% off, and 100% had the right sign. So rev-vdW-DF2 missed our pass mark (0.2 eV and 25%, with differences under 50% off and 85% right in sign). Trends between faces are barely tested. No measured case had a halogen, a precursor or a large ligand, or was on Mo or a compound.", "That check is of clean faces. Among spectators only two values were checked, water's binding among O on Ru and CO's barrier to burning among O on Rh (with 0.44 of a layer, against the measured 0.5), and the mean absolute error was 0.18 eV (20% of the mean size) in rev-vdW-DF2, 0.33 (37%) in r²SCAN+rVV10, 0.18 (21%) in optB88-vdW and 0.27 (30%) in RPBE. These are too few for a pass.", "A lower arrangement may exist. A fragment that is no step's reactant has seldom had such a start.", "Of 161 random states and tops on covered faces, a search twice as long from another seed found one lower by over 0.1 eV for 29 (18%), by 1.12 eV at most, and only a higher one for 25. It found one for 1 of the 2 that had none.", "In 14 random cases with no spin in the narrower cells, VASP's r²SCAN+rVV10 gave the saddles' heights over their two ends within 0.008 eV of this program's on average (1.0% of their mean size), and 0.04 eV at worst."], "search": "The learned potential PET-MAD relaxed 68 starts, and then 32 changes to the lowest. Another learned potential relaxed the lowest again. DFT relaxed 5 of the proposed structures.", "reaction": "F(g) → F*", "its_energy_eV": {"covered": {"rev-vdW-DF2": -3.84, "r²SCAN+rVV10": -3.73, "optB88-vdW": -3.82, "RPBE": -3.25, "range": "0.59 eV, 16% of their mean size (0.11 eV without RPBE)", "signs": "agree"}, "clean": {"rev-vdW-DF2": -4.25, "r²SCAN+rVV10": -4.19, "optB88-vdW": -4.22, "RPBE": -3.79}}, "rise_from_the_clean_face_eV": {"rev-vdW-DF2": 0.42, "r²SCAN+rVV10": 0.46, "optB88-vdW": 0.4, "RPBE": 0.54, "range": "0.14 eV, 31% of their mean size (0.06 eV without RPBE)", "signs": "agree"}, "in_rev-vdW-DF2": {"bonded": "F to 1 Ir", "bonded_on_the_clean_face": "F to 2 Ir", "bonds_to_the_slab_Å": {"F1–Ir(s)": [1.95]}, "bader_charge_e": -0.57, "work_function_eV": {"the_layer_alone": 6.34, "with_it": 6.49}, "wavenumbers_cm-1": "109 203 502", "to_the_nearest_spectators_Å": ["F1–C(l) 2.66", "F1–C(l) 2.67", "F1–C(l) 2.97"], "structure_Å": "F1 0.00 0.00 1.85; Ir(s) 0.23 0.29 -0.06; C(l) 2.56 -0.73 1.70; C(l) -1.48 2.21 1.79; C(l) -0.41 -2.85 1.13"}, "run_times": ["a search for a fragment's layers with the learned potential PET-MAD (116 atoms): 2,679 s on 16 vCPUs (AMD EPYC).", "anneals by molecular dynamics, and relaxations with a learned potential, and not DFT (88 atoms): 122 s on one shared H100.", "relaxations with a learned potential, and not DFT, 2 runs (88 to 89 atoms): 2 s each on one shared H100.", "rev-vdW-DF2 relaxation of a slab in our DFT code, 10 runs (88 to 89 atoms): 116 to 481 s each on 16 vCPUs (AMD EPYC, Intel Xeon).", "rev-vdW-DF2 single point on a slab in our DFT code, with a search for lower electronic states, 6 runs (88 to 89 atoms): 34 to 1,064 s each on 16 vCPUs (AMD EPYC, Intel Xeon).", "a search for a fragment's poses with the learned potential PET-MAD (73 atoms): 86 s on 16 vCPUs (Intel Xeon).", "a search for a fragment's poses among spectators with the learned potential PET-MAD (89 atoms): 175 s on 16 vCPUs (AMD EPYC).", "r²SCAN+rVV10 single point on a slab in our DFT code, with a search for lower electronic states, 3 runs (88 to 89 atoms): 140 to 312 s each on 16 vCPUs (AMD EPYC).", "optB88-vdW single point on a slab in our DFT code, with a search for lower electronic states, 3 runs (88 to 89 atoms): 84 to 158 s each on 16 vCPUs (AMD EPYC, Intel Xeon).", "RPBE single point on a slab in our DFT code, with a search for lower electronic states, 3 runs (88 to 89 atoms): 36 to 64 s each on 16 vCPUs (AMD EPYC).", "rev-vdW-DF2 force constants of an adsorbate by finite differences in our DFT code (89 atoms): 94 s on 16 vCPUs (AMD EPYC)."]}